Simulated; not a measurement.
{"formula": "ZrCl3", "space_group": "P6_3/mcm", "property": "relaxed structure and ground state", "method": {"name": "HSEsol", "program": "dft", "in_general": "The crystal is relaxed with density functional theory in a plane-wave PAW code, using HSEsol, a hybrid of PBEsol with a quarter of exact exchange at short range, with spin. DFT starts from a learned potential's guess (PET-MAD or PET-OMat) where that lies near the starting structure, and from the starting structure too where the guess goes far. A few collinear magnetic orders are tried wherever a moment survives, and the relaxation keeps the starting symmetry unless such an order lowers it. All this is at 0 K, for perfectly ordered crystals, without zero-point energy, spin–orbit coupling, a Hubbard U or long-range dispersion forces. Here r²SCAN relaxes each crystal first and searches its magnetic orders. HSEsol then relaxes it again on a coarser k-mesh, and its energy is corrected to the usual mesh by the change that r²SCAN shows between the two. In HSE06, where we tested it, that leaves an error of about 2 meV per atom in an insulator, and up to 20 in a metal. Where both functionals give a crystal no moments and a gap of over 0.15 eV, and r²SCAN shows that the coarser mesh displaces its structure, that is corrected in the same way.", "caveats": ["HSEsol keeps HSE06's screening length, which HSE06's authors chose partly by its agreement with 13 solids' measured band gaps, and this crystal may have been among them.", "This is the usual hexagonal ZrCl₃. We have no sound measured structure of a monoclinic one."]}, "values": {"volume_Å3_per_atom": 29.6, "density_g_per_cm3": 2.77, "formation_energy_eV_per_atom": -1.972, "band_gap_eV": 1.06, "least_direct_gap_eV": 1.09, "magnetic_order": "antiferromagnetic", "net_spin_moment_μB_per_formula_unit": 0.0, "largest_atomic_spin_moment_μB": 0.24}, "structure": {"cell": {"a": 6.73, "c": 6.037}, "sites": [["Zr", "2b", 0, 0, 0], ["Cl", "6g", 0.3007, 0, 0.25]], "relaxed_in": "HSEsol", "starting_structure": "a calculated one from the Materials Project", "before_relaxation": {"space_group": "P6_3/mcm", "cell": {"a": 6.536, "c": 6.049}, "sites": [["Zr", "2b", 0, 0, 0], ["Cl", "6g", 0.3141, 0, 0.25]]}}, "notes_on_the_results": {"notes": ["Relaxed ZrCl₃: space group P6_3/mcm, 8 atoms in the primitive cell, 29.60 Å³ per atom, 2.77 g/cm³", "Neighbours: Zr has 6 Cl at 2.52 Å and 2 Zr at 3.02 Å [ZrCl₆ octahedron]. Cl has 2 Zr at 2.52 Å (73° apart).", "The strongest bonds, judged by their lengths, form chains, and the shortest contact between those is Cl–Cl at 4.04 Å.", "Formation energy: −1.972 eV per atom, from ω-Zr (space group P6/mmm; HSEsol puts this form 12 meV per atom lower than hcp Zr) and Cl₂ molecules.", "Magnetism: undecided, since HSEsol can't rank its best parallel and opposed orders. The results here are for the one that is antiferromagnetic, with no net moment. Spins are opposed in all of the Zr–Zr pairs at 3.02 Å. The spins form alternating (001) layers, 3.0 Å apart. The moments within atomic spheres, whose radii are about 0.4 of each atom's shortest bond and so grow with it, are Zr ±0.24 μB. r²SCAN's lowest order has no gap, so the orders were also searched in r²SCAN with a U, and its best with opposed spins was then relaxed in HSEsol, as were parallel spins. In HSEsol it lies 19.0 meV per Zr below them, give or take 80 on these k-meshes, which is too little to rank them. The order that can't be ranked against this one has a net moment. Only one of the two has a gap, so they may differ in the state of their orbitals and not just in the coupling of their spins. So that difference isn't given as the energy between orders.", "r²SCAN had relaxed the crystal to 28.43 Å³ per atom.", "Band gap (HSEsol): 1.06 eV, indirect, from L to A. The least direct gap is 1.09 eV, at H. On this structure r²SCAN's gap is 0.35 eV, from L to M, and its least direct gap is 0.46 eV."]}, "run_times": {"this_calculation": ["r²SCAN single point, 14 runs: from 3 s (8 atoms, 5×5×5 k-mesh, light settings) to 11 s (8 atoms, 8×8×8 k-mesh, spin-polarised) on 4 vCPUs (AMD EPYC), summing to 86 s.", "r²SCAN single point, 4 runs (spin-polarised): from 6 s (16 atoms, 90 k-points, light settings) to 10 s (16 atoms, 108 k-points, light settings) on 16 vCPUs (AMD EPYC), summing to 29 s.", "r²SCAN relaxation, 2 runs (8 atoms, spin-polarised): 6 s (6×6×6 k-mesh, 6 steps) and 10 s (8×8×8 k-mesh, 5 steps) on 16 vCPUs (AMD EPYC).", "r²SCAN+U single point, 16 runs: from 3 s (8 atoms, 5×5×5 k-mesh, light settings) to 14 s (16 atoms, 75 k-points, spin-polarised, light settings) on 4 vCPUs (AMD EPYC), summing to 1.8 min.", "r²SCAN+U single point, 4 runs (16 atoms, spin-polarised, light settings): from 6 s (90 k-points) to 23 s (108 k-points) on 16 vCPUs (AMD EPYC), summing to 48 s.", "r²SCAN+U search for the lowest filling of the orbitals, 2 runs (8 atoms, 3×3×3 k-mesh, spin-polarised, light settings): 5 to 28 s each on 4 vCPUs (AMD EPYC).", "HSEsol single point, 3 runs (8 atoms, 4×4×4 k-mesh, spin-polarised): 34 to 46 s each on 16 vCPUs (AMD EPYC), summing to 2.0 min.", "HSEsol relaxation, 2 runs (8 atoms, 4×4×4 k-mesh, spin-polarised, 8 steps): 7.0 to 7.2 min each on 16 vCPUs (AMD EPYC).", "r²SCAN single point with band energies, 6 runs (8 atoms, 8×8×8 k-mesh, spin-polarised): from 6 s (bands at 6 k-points) to 11 s (bands at 10 k-points) on 16 vCPUs (AMD EPYC), summing to 57 s.", "HSEsol single point with band energies (8 atoms, 36 k-points, bands at 3 k-points, spin-polarised): 46 s on 16 vCPUs (AMD EPYC).", "Together these used 5.4 vCPU-hours."]}}